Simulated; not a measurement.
{"formula": "Ga(OH)3", "space_group": "R-3", "property": "relaxed structure and formation energy", "method": {"name": "r²SCAN", "program": "dft", "known_error": "On oxides and halides in our tests, it missed measured formation enthalpies by 0.07 eV per atom and volumes by 1% on average. Its competing phases and elements may have used any of our builds. Put on one zero, their energies agreed within 0.13 meV per atom in nine of ten, but about one magnetic run in fifty ended in another state."}, "notes": ["A learned potential took the relaxation's first steps, and DFT finished it. No distortion of lower symmetry was looked for, except any that an order of spins or orbitals brings, so the crystal may be unstable against one.", "The hull is built from a list of measured and predicted phases of these elements, in the same method. Most of those were relaxed by a learned potential and then loosely by DFT, which in a few left the potential's cell as it was.", "The formation energy leaves out zero-point energy, which matters with so much hydrogen.", "A label such as Ga1 counts that element's sites, in the structure's order.", "The formation energy is relative to α-Ga, O₂ molecules and H₂ molecules.", "The relaxed crystal is itself among the listed phases, one from the Materials Project.", "The gap in r²SCAN is typically 20 to 30% too narrow, by our tests."], "values": {"formation_energy_eV_per_atom": -1.44, "energy_above_hull_meV_per_atom": 0, "cohesive_energy_eV_per_atom": 4.06, "band_gap_eV": 4.92, "gap_is_direct": false, "least_direct_gap_eV": 5.01, "density_g_per_cm3": 3.88, "volume_Å3_per_atom": 7.38, "magnetic_order": "none", "dimensions_of_bonding": 3, "is_polar": false, "nearest_neighbours_Å": {"O–H": 0.98, "Ga–O": 1.96}, "neighbours": {"Ga1": "6 O at 1.99 Å [GaO₆ octahedron]", "Ga2": "6 O (2 at 1.96, 2 at 1.98 and 2 at 2.03 Å) [GaO₆ octahedron]", "O1": "1 H at 0.99 Å and 2 Ga at 1.98 and 1.99 Å (Ga–O–Ga 140°)", "O2": "1 H at 0.98 Å and 2 Ga at 1.96 and 2.03 Å (Ga–O–Ga 138°)", "H1": "1 O at 0.98 Å, facing 1 O at 1.82 Å (O–H···O 177°)", "H2": "1 O at 0.99 Å, facing 1 O at 1.69 Å (O–H···O 172°)"}, "shortest_distances_of_other_pairs_Å": {"Ga–Ga": 3.73}, "lowest_mixture_of_other_formulas": [{"formula": "GaO(OH)", "space_group": "Pnma", "share_of_atoms": 0.571, "formation_energy_eV_per_atom": -1.723, "structure_is_from": "the Materials Project"}, {"formula": "H2O", "space_group": "Cmc2_1", "share_of_atoms": 0.429, "formation_energy_eV_per_atom": -1.045, "structure_is_from": "the Materials Project"}], "energy_above_that_mixture_meV_per_atom": -8}, "measured": ["Measured on Ga(OH)3 (söhngeite): density 3.847 g/cm³ (calculated from X-ray cell).", "Measured on Ga(OH)3 (Im-3): density 3.84 g/cm³.", "Measured on Ga(OH)3 (phase not stated): density 3.8 g/cm³.", "Measured on Ga(OH)3 (phase not stated): formation enthalpy -1.428 eV/atom (298 K).", "Measured on Ga(OH)3 (phase not stated): formation enthalpy -964.4 kJ/mol, or -1.428 eV/atom (298 K)."], "structure": {"cell": {"a": 10.582, "c": 6.396}, "sites": [["Ga", "3a", 0, 0, 0], ["Ga", "9e", 0.5, 0, 0], ["O", "18f", 0.0168, 0.1622, 0.1773], ["O", "18f", 0.0477, 0.2719, 0.5888], ["H", "18f", 0.0269, 0.6047, 0.6572], ["H", "18f", 0.069, 0.8851, 0.7292]], "relaxed_in": "r²SCAN", "before_relaxation": {"source": "a calculated one from the Materials Project", "space_group": "R-3", "cell": {"a": 10.563, "c": 6.386}, "sites": [["Ga", "3a", 0, 0, 0], ["Ga", "9e", 0.5, 0, 0], ["O", "18f", 0.0152, 0.1623, 0.1772], ["O", "18f", 0.0485, 0.2724, 0.5916], ["H", "18f", 0.0288, 0.6056, 0.6551], ["H", "18f", 0.0715, 0.8851, 0.7291]]}}, "notes_on_the_results": {"notes": ["Through its 6 O, each Ga shares corners with 6 Ga (Ga–O–Ga 138 to 140°).", "Another structure of this formula, one built by analogy in space group P2_12_12_1, lies 2 meV per atom above the crystal, which counts as a tie, and its volume is about 2% smaller.", "No moments survive from a start with parallel spins.", "The band gap is indirect, from the zone-boundary point k = (0.5, 0, 0.5) to Γ. The least direct gap lies at Γ. Here k is in the reciprocal axes of the conventional cell."]}, "run_times": {"relaxation_and_ground_state": ["The learned potential PET-MAD, first guess at the structure, which DFT may not use (28 atoms): 14 s on 4 vCPUs (Intel Xeon).", "r²SCAN single point (28 atoms, 54 k-points, spin-polarised): 18 s on 4 vCPUs (Intel Xeon).", "r²SCAN single point (28 atoms, 6×6×6 k-mesh): 13 s on 16 vCPUs (Intel Xeon).", "r²SCAN relaxation (28 atoms, 54 k-points, 6 steps): 9 s on 16 vCPUs (Intel Xeon).", "r²SCAN single point with band energies (28 atoms, 54 k-points, bands at 50 k-points): 10 s on 16 vCPUs (Intel Xeon).", "r²SCAN single point with band energies (28 atoms, 54 k-points, bands at 11 k-points): 14 s on 4 vCPUs (Intel Xeon).", "Together these used 12 vCPU-minutes."]}}